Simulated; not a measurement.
{"formula": "Sr2CrNpO6", "space_group": "I4/m", "property": "magnetic ground state among collinear orders", "method": {"name": "r²SCAN+U (U = 1 eV on Cr)", "program": "dft", "known_error": "On oxides and halides with a U in our tests, it told rightly whether a magnet has a net moment or is an antiferromagnet in 158 of 184, missed measured ordered moments by 0.3 μB on average, and gave an order to 10 of 11 that really have none."}, "notes": ["The moments are spins alone, and a site's is that within a sphere whose radius is about 0.4 of its atom's shortest bond.", "A label such as O2 counts that element's sites, in the structure's order.", "The values with spin–orbit coupling rest on a further run, with no atom moved and the spins started along c. All the others leave it out. A small change in an actinide's spin doesn't show that the coupling matters little.", "A partly filled 5f shell has several states in r²SCAN, and a calculation can end in one that is up to 0.1 eV per atom above the lowest, with another gap and another ranking of the magnetic orders.", "The moments on neptunium are the spins alone, without the orbital moment, which opposes the spin and is usually as large or larger. The real moments on neptunium, and their order, may be quite different, or they may vanish.", "r²SCAN puts the filled 5f levels of neptunium too high and the empty ones too low, so the real gap may be much wider than r²SCAN's, as it was by 1.5 to 2 eV in our tests of three dioxides.", "With spin–orbit coupling a gap in r²SCAN+U is usually too narrow, so it needn't be nearer the real one than the gap without."], "caution": "Some of these results are doubtful; see the notes after them.", "structure": {"cell": {"a": 5.674, "c": 8.324}, "sites": [["Sr", "4d", 0, 0.5, 0.25], ["Cr", "2a", 0, 0, 0], ["Np", "2b", 0, 0, 0.5], ["O", "4e", 0, 0, 0.2389], ["O", "8h", 0.1917, 0.2951, 0]], "relaxed_in": "r²SCAN+U (U = 1 eV on Cr)", "starting_structure": "a calculated one, made by putting other elements into a structure from the Materials Project or the Crystallography Open Database and relaxing it with the learned potential PET-OMat"}, "values": {"magnetic_order": "antiferromagnetic", "kind_of_order_is_decided_in_this_method": true, "net_moment_μB_per_formula_unit": 0.0, "site_moments_μB": {"Cr": [2.41, -2.41], "Np": [1.76, -1.76], "O2": [0.04, -0.04]}, "with_spin_orbit": {"sizes_of_spin_moments_μB": {"Cr": 2.41, "Np": 1.61}}, "without_it_on_the_same_k_points": {"sizes_of_spin_moments_μB": {"Cr": 2.41, "Np": 1.76}}, "list_of_orders_from_another_structure_or_filling": [{"order": "the ground state's order (spins opposed in half of the Cr–Np pairs at 4.03 Å and all at 4.13 Å)", "energy_meV_per_magnetic_atom": -109}, {"order": "spins opposed in half of the Cr–Np pairs at 4.03 Å and half at 4.13 Å", "energy_meV_per_magnetic_atom": -108}, {"order": "spins opposed in all of the Cr–Np pairs at 4.03 Å and none at 4.13 Å", "energy_meV_per_magnetic_atom": -21}, {"order": "spins opposed in half of the Cr–Np pairs at 4.03 Å and none at 4.13 Å", "energy_meV_per_magnetic_atom": -15.2}, {"order": "parallel spins", "energy_meV_per_magnetic_atom": 0}, {"order": "Cr opposed to Np (spins opposed in all of the Cr–Np pairs at 4.03 Å and all at 4.13 Å)", "energy_meV_per_magnetic_atom": 31}]}, "ground_state": {"method": "r²SCAN+U", "program": "dft", "energy_above_hull_meV_per_atom": 11}, "notes_on_the_results": {"notes": ["By their coarse meshes of k-points, the list's energies can be several meV off.", "Spins are opposed in half of the Cr–Np pairs at 4.01 Å and in all at 4.16 Å. The pairs that O bridges at over 140° are Cr–O–Np at 4.01 Å (157°), half opposed; and Cr–O–Np at 4.16 Å (180°), all opposed.", "This is the lowest state found from 12 collinear starts. The list's distances and energies, per Cr or Np atom, are from rougher runs with fewer k-points, on the structure to which parallel spins first relaxed. With the two compared states relaxed and with the full k-points, this state lies 9.9 meV per Cr or Np atom below parallel spins. The list leaves out further states, from −2.5 up. In the list, the states at 0 and +31 are metals.", "Parallel spins gain 107 meV per Cr or Np atom on leaving the crystal's symmetry, under which the electrons share a degenerate level's orbitals equally. That comes from filling some of those orbitals rather than others, together with the distortion, and mostly from the filling if the atoms hardly move. The comparison of the orders allows for it.", "In its magnetic order, a distortion strains the crystal by up to 0.2%, which is averaged out in the structure that is given.", "The list is from before parallel spins gained 107 meV per Cr or Np atom, so its differences hold much of that gain, and aren't couplings of the spins.", "A run that starts from free atoms' orbitals, with high parallel spins, ends instead in a metal. That lies 19 meV per atom above the lowest state that a search of the orbitals finds, with both on a starting guess that a learned potential had relaxed and DFT hadn't.", "A run with spin–orbit coupling can settle in several states, so it was started both afresh and from the saved density of a run without the coupling. The start from the density gives the values with the coupling, since it ended 152 meV per Np atom below the fresh start, which had a gap of 0.34 eV. These starts can't rule out a still lower state. Each run that read the density was on the DFT code, and its time includes a repeat of the run that saved it."]}}